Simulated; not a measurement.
{"material": "amorphous Ca₂Y₂O₅ on 4H-SiC", "family": "amorphous insulators on GaN and silicon carbide", "design": {"channel": "4H-SiC", "host": "Y", "guest": "Ca", "share": 0.5, "nitrogen": 0}, "what": "one periodic stack of amorphous Ca₂Y₂O₅ and 4H-SiC(0001), with two interfaces", "formula": "Ca22Y22C120H24O67Si120", "method": "Quenched from the melt with the learned potential PET-MAD, and partly relaxed in r²SCAN with the channel's inner planes held. The barriers use this stack's line-up, HSE06 edges for the channel, and dielectric-dependent PBE0 edges for the vibrating glass. The channel is two mirrored halves, whose backs are capped with hydrogen and face each other across a gap.", "check_against_measurements": {"summary": "Barriers for holes were compared with 18 photoemission values from three groups, mostly of simple oxides on GaN. A change of insulator within one group's values was 0.63 eV off, against 1.03 eV for predicting no change, but among the metal oxides alone it was hardly better than predicting no change. Barriers for electrons failed the same check (1.6 eV off, no better than no change), and oxynitrides, the interface's own dipole and the other properties are unchecked.", "properties": {"barrier for holes": {"bar": "missed, with an error in a change of 0.63 eV, where 0.5 was allowed and predicting no change gives 1.03", "least_change_taken_as_resolved": "0.65 eV"}}, "failed": {"barrier for electrons": "an error in a change of 1.63 eV, against a bar of 0.50 and 1.60 for predicting no change"}}, "known_limit": "Against 12 measured cases on GaN and SiC, ten of this method's conduction edges were within about 0.8 eV, as often high as low. MgO's was about 3 eV too low, and that of an oxide of Al and Ti 1.5 eV too high. So a change in the barrier for electrons between insulators was no better than predicting none.", "caveats": ["By our own rule, a cell is partly crystallised if its cations' strongest Bragg peak is over half a perfect crystal's. Glassy ones have 0.15 to 0.4 of it, and some lie between.", "The hybrid's gaps of these glasses can miss those of real films by about 2 eV either way. Silica's is 9.9 eV against a measured 8.9 (Afanas'ev and Stesmans, 2000), and MgO's barriers on GaN are 2.3 eV for holes and 0.1 for electrons, against a measured 1.2 and 2.8 (Supardan and colleagues, 2019)."], "quench_ps": 13.8, "partly_crystallised": false, "strongest_bragg_peak_of_the_cations": 0.254, "barriers_ev": {"electrons": -0.897, "holes": 3.089}, "r2scan_gap_at_one_k_point_ev": 1.465, "largest_force_left_ev_angstrom": 0.05, "structure_from_learned_potential": {"lattice_angstrom": [[9.228, 5.328, 0.0], [-9.228, 5.328, 0.0], [0.0, 0.0, 47.758]], "sites_fractional": [["Si", 0.9969, 0.4998, 0.5746], ["Si", 0.1654, 0.8339, 0.5755], ["Si", 0.0005, 0.0037, 0.5731], ["Si", 0.1672, 0.3364, 0.5734], ["Si", 0.3314, 0.6679, 0.5747], ["Si", 0.3316, 0.1746, 0.5745], ["Si", 0.5019, 0.5034, 0.5731], ["Si", 0.6691, 0.8333, 0.5742], ["Si", 0.503, 0.0012, 0.5749], ["Si", 0.6631, 0.3362, 0.5744], ["Si", 0.8332, 0.6678, 0.5738], ["Si", 0.8341, 0.166, 0.5734], ["C", 0.1646, 0.6677, 0.5615], ["C", 0.3336, 0.0021, 0.5626], ["C", 0.1652, 0.1693, 0.5599], ["C", 0.3341, 0.5034, 0.5607], ["C", 0.5002, 0.8337, 0.5615], ["C", 0.4996, 0.3359, 0.5601], ["C", 0.6687, 0.6686, 0.5602], ["C", 0.833, 0.0002, 0.5601], ["C", 0.6668, 0.1691, 0.5615], ["C", 0.8321, 0.5007, 0.561], ["C", 0.0009, 0.8351, 0.5613], ["C", 0.9992, 0.3353, 0.5607], ["Si", 0.1662, 0.6669, 0.5216], ["Si", 0.3332, 0.0001, 0.522], ["Si", 0.1664, 0.1672, 0.5209], ["Si", 0.3334, 0.5007, 0.5212], ["Si", 0.4999, 0.8332, 0.5216], ["Si", 0.4999, 0.3336, 0.5211], ["Si", 0.6672, 0.6671, 0.521], ["Si", 0.8332, 0.9999, 0.521], ["Si", 0.6664, 0.1671, 0.5215], ["Si", 0.833, 0.5, 0.5214], ["Si", 0.0004, 0.8335, 0.5214], ["Si", 0.9998, 0.3338, 0.5212], ["C", 0.1667, 0.5, 0.508], ["C", 0.3333, 0.8333, 0.508], ["C", 0.1667, 1.0, 0.508], ["C", 0.3333, 0.3333, 0.508], ["C", 0.5, 0.6667, 0.508], ["C", 0.5, 0.1667, 0.508], ["C", 0.6667, 0.5, 0.508], ["C", 0.8333, 0.8333, 0.508], ["C", 0.6667, 1.0, 0.508], ["C", 0.8333, 0.3333, 0.508], ["C", 0.0, 0.6667, 0.508], ["C", 0.0, 0.1667, 0.508], ["Si", 0.1667, 0.5, 0.4684], ["Si", 0.3333, 0.8333, 0.4684], ["Si", 0.1667, 1.0, 0.4684], ["Si", 0.3333, 0.3333, 0.4684], ["Si", 0.5, 0.6667, 0.4684], ["Si", 0.5, 0.1667, 0.4684], ["Si", 0.6667, 0.5, 0.4684], ["Si", 0.8333, 0.8333, 0.4684], ["Si", 0.6667, 1.0, 0.4684], ["Si", 0.8333, 0.3333, 0.4684], ["Si", 0.0, 0.6667, 0.4684], ["Si", 0.0, 0.1667, 0.4684], ["C", 0.1667, 0.6667, 0.4552], ["C", 0.3333, 0.0, 0.4552], ["C", 0.1667, 0.1667, 0.4552], ["C", 0.3333, 0.5, 0.4552], ["C", 0.5, 0.8333, 0.4552], ["C", 0.5, 0.3333, 0.4552], ["C", 0.6667, 0.6667, 0.4552], ["C", 0.8333, 0.0, 0.4552], ["C", 0.6667, 0.1667, 0.4552], ["C", 0.8333, 0.5, 0.4552], ["C", 0.0, 0.8333, 0.4552], ["C", 0.0, 0.3333, 0.4552], ["Si", 0.1667, 0.6667, 0.4156], ["Si", 0.3333, 0.0, 0.4156], ["Si", 0.1667, 0.1667, 0.4156], ["Si", 0.3333, 0.5, 0.4156], ["Si", 0.5, 0.8333, 0.4156], ["Si", 0.5, 0.3333, 0.4156], ["Si", 0.6667, 0.6667, 0.4156], ["Si", 0.8333, 0.0, 0.4156], ["Si", 0.6667, 0.1667, 0.4156], ["Si", 0.8333, 0.5, 0.4156], ["Si", 0.0, 0.8333, 0.4156], ["Si", 0.0, 0.3333, 0.4156], ["C", 1.0, 0.5, 0.4026], ["C", 0.1667, 0.8333, 0.4026], ["C", 0.0, 0.0, 0.4026], ["C", 0.1667, 0.3333, 0.4026], ["C", 0.3333, 0.6667, 0.4026], ["C", 0.3333, 0.1667, 0.4026], ["C", 0.5, 0.5, 0.4026], ["C", 0.6667, 0.8333, 0.4026], ["C", 0.5, 1.0, 0.4026], ["C", 0.6667, 0.3333, 0.4026], ["C", 0.8333, 0.6667, 0.4026], ["C", 0.8333, 0.1667, 0.4026], ["Si", 1.0, 0.5, 0.3629], ["Si", 0.1667, 0.8333, 0.3629], ["Si", 0.0, 0.0, 0.3629], ["Si", 0.1667, 0.3333, 0.3629], ["Si", 0.3333, 0.6667, 0.3629], ["Si", 0.3333, 0.1667, 0.3629], ["Si", 0.5, 0.5, 0.3629], ["Si", 0.6667, 0.8333, 0.3629], ["Si", 0.5, 1.0, 0.3629], ["Si", 0.6667, 0.3333, 0.3629], ["Si", 0.8333, 0.6667, 0.3629], ["Si", 0.8333, 0.1667, 0.3629], ["C", 0.1667, 0.6667, 0.3497], ["C", 0.3333, 0.0, 0.3497], ["C", 0.1667, 0.1667, 0.3497], ["C", 0.3333, 0.5, 0.3497], ["C", 0.5, 0.8333, 0.3497], ["C", 0.5, 0.3333, 0.3497], ["C", 0.6667, 0.6667, 0.3497], ["C", 0.8333, 0.0, 0.3497], ["C", 0.6667, 0.1667, 0.3497], ["C", 0.8333, 0.5, 0.3497], ["C", 0.0, 0.8333, 0.3497], ["C", 0.0, 0.3333, 0.3497], ["H", 0.1667, 0.6667, 0.3273], ["H", 0.3333, 0.0, 0.3273], ["H", 0.1667, 0.1667, 0.3273], ["H", 0.3333, 0.5, 0.3273], ["H", 0.5, 0.8333, 0.3273], ["H", 0.5, 0.3333, 0.3273], ["H", 0.6667, 0.6667, 0.3273], ["H", 0.8333, 0.0, 0.3273], ["H", 0.6667, 0.1667, 0.3273], ["H", 0.8333, 0.5, 0.3273], ["H", 0.0, 0.8333, 0.3273], ["H", 0.0, 0.3333, 0.3273], ["Si", 0.0068, 0.5066, 0.9976], ["Si", 0.1615, 0.8358, 0.9997], ["Si", 0.0038, 0.0092, 0.9996], ["Si", 0.1703, 0.3401, 0.999], ["Si", 0.3369, 0.6717, 0.9984], ["Si", 0.3358, 0.1693, 0.0081], ["Si", 0.5029, 0.5063, 0.9977], ["Si", 0.676, 0.8406, 0.9988], ["Si", 0.4985, 0.9975, 0.9982], ["Si", 0.6734, 0.3374, 0.9988], ["Si", 0.8337, 0.6664, 0.9996], ["Si", 0.8353, 0.1717, 0.9989], ["C", 0.17, 0.6722, 0.0125], ["C", 0.3327, 0.0003, 0.0132], ["C", 0.1708, 0.1733, 0.0137], ["C", 0.3371, 0.5044, 0.0122], ["C", 0.5039, 0.8357, 0.0125], ["C", 0.504, 0.3385, 0.012], ["C", 0.6677, 0.6677, 0.0126], ["C", 0.8383, 0.0075, 0.0133], ["C", 0.6653, 0.1675, 0.0123], ["C", 0.838, 0.5023, 0.0127], ["C", 0.9976, 0.8373, 0.0131], ["C", 0.0036, 0.3386, 0.0125], ["Si", 0.1668, 0.667, 0.052], ["Si", 0.3332, 0.9988, 0.0533], ["Si", 0.1662, 0.1677, 0.0535], ["Si", 0.3343, 0.5016, 0.052], ["Si", 0.5011, 0.8337, 0.0519], ["Si", 0.5017, 0.3355, 0.053], ["Si", 0.6665, 0.667, 0.0521], ["Si", 0.8337, 0.001, 0.0524], ["Si", 0.6669, 0.1665, 0.0519], ["Si", 0.835, 0.5002, 0.0522], ["Si", 0.9986, 0.8334, 0.0524], ["Si", 0.0006, 0.3348, 0.052], ["C", 0.1667, 0.5, 0.0658], ["C", 0.3333, 0.8333, 0.0658], ["C", 0.1667, 1.0, 0.0658], ["C", 0.3333, 0.3333, 0.0658], ["C", 0.5, 0.6667, 0.0658], ["C", 0.5, 0.1667, 0.0658], ["C", 0.6667, 0.5, 0.0658], ["C", 0.8333, 0.8333, 0.0658], ["C", 0.6667, 1.0, 0.0658], ["C", 0.8333, 0.3333, 0.0658], ["C", 0.0, 0.6667, 0.0658], ["C", 0.0, 0.1667, 0.0658], ["Si", 0.1667, 0.5, 0.1054], ["Si", 0.3333, 0.8333, 0.1054], ["Si", 0.1667, 1.0, 0.1054], ["Si", 0.3333, 0.3333, 0.1054], ["Si", 0.5, 0.6667, 0.1054], ["Si", 0.5, 0.1667, 0.1054], ["Si", 0.6667, 0.5, 0.1054], ["Si", 0.8333, 0.8333, 0.1054], ["Si", 0.6667, 1.0, 0.1054], ["Si", 0.8333, 0.3333, 0.1054], ["Si", 0.0, 0.6667, 0.1054], ["Si", 0.0, 0.1667, 0.1054], ["C", 0.1667, 0.6667, 0.1186], ["C", 0.3333, 0.0, 0.1186], ["C", 0.1667, 0.1667, 0.1186], ["C", 0.3333, 0.5, 0.1186], ["C", 0.5, 0.8333, 0.1186], ["C", 0.5, 0.3333, 0.1186], ["C", 0.6667, 0.6667, 0.1186], ["C", 0.8333, 0.0, 0.1186], ["C", 0.6667, 0.1667, 0.1186], ["C", 0.8333, 0.5, 0.1186], ["C", 0.0, 0.8333, 0.1186], ["C", 0.0, 0.3333, 0.1186], ["Si", 0.1667, 0.6667, 0.1582], ["Si", 0.3333, 0.0, 0.1582], ["Si", 0.1667, 0.1667, 0.1582], ["Si", 0.3333, 0.5, 0.1582], ["Si", 0.5, 0.8333, 0.1582], ["Si", 0.5, 0.3333, 0.1582], ["Si", 0.6667, 0.6667, 0.1582], ["Si", 0.8333, 0.0, 0.1582], ["Si", 0.6667, 0.1667, 0.1582], ["Si", 0.8333, 0.5, 0.1582], ["Si", 0.0, 0.8333, 0.1582], ["Si", 0.0, 0.3333, 0.1582], ["C", 1.0, 0.5, 0.1712], ["C", 0.1667, 0.8333, 0.1712], ["C", 0.0, 0.0, 0.1712], ["C", 0.1667, 0.3333, 0.1712], ["C", 0.3333, 0.6667, 0.1712], ["C", 0.3333, 0.1667, 0.1712], ["C", 0.5, 0.5, 0.1712], ["C", 0.6667, 0.8333, 0.1712], ["C", 0.5, 1.0, 0.1712], ["C", 0.6667, 0.3333, 0.1712], ["C", 0.8333, 0.6667, 0.1712], ["C", 0.8333, 0.1667, 0.1712], ["Si", 1.0, 0.5, 0.2109], ["Si", 0.1667, 0.8333, 0.2109], ["Si", 0.0, 0.0, 0.2109], ["Si", 0.1667, 0.3333, 0.2109], ["Si", 0.3333, 0.6667, 0.2109], ["Si", 0.3333, 0.1667, 0.2109], ["Si", 0.5, 0.5, 0.2109], ["Si", 0.6667, 0.8333, 0.2109], ["Si", 0.5, 1.0, 0.2109], ["Si", 0.6667, 0.3333, 0.2109], ["Si", 0.8333, 0.6667, 0.2109], ["Si", 0.8333, 0.1667, 0.2109], ["C", 0.1667, 0.6667, 0.2241], ["C", 0.3333, 0.0, 0.2241], ["C", 0.1667, 0.1667, 0.2241], ["C", 0.3333, 0.5, 0.2241], ["C", 0.5, 0.8333, 0.2241], ["C", 0.5, 0.3333, 0.2241], ["C", 0.6667, 0.6667, 0.2241], ["C", 0.8333, 0.0, 0.2241], ["C", 0.6667, 0.1667, 0.2241], ["C", 0.8333, 0.5, 0.2241], ["C", 0.0, 0.8333, 0.2241], ["C", 0.0, 0.3333, 0.2241], ["H", 0.1667, 0.6667, 0.2465], ["H", 0.3333, 0.0, 0.2465], ["H", 0.1667, 0.1667, 0.2465], ["H", 0.3333, 0.5, 0.2465], ["H", 0.5, 0.8333, 0.2465], ["H", 0.5, 0.3333, 0.2465], ["H", 0.6667, 0.6667, 0.2465], ["H", 0.8333, 0.0, 0.2465], ["H", 0.6667, 0.1667, 0.2465], ["H", 0.8333, 0.5, 0.2465], ["H", 0.0, 0.8333, 0.2465], ["H", 0.0, 0.3333, 0.2465], ["O", 0.9895, 0.4971, 0.6094], ["O", 0.6977, 0.8466, 0.9657], ["Ca", 0.2038, 0.9789, 0.6951], ["Y", 0.4273, 0.7808, 0.8044], ["Ca", 0.8048, 0.3072, 0.6343], ["O", 0.7537, 0.4872, 0.886], ["Y", 0.3879, 0.4156, 0.8152], ["O", 0.8337, 0.1837, 0.9653], ["Y", 0.5162, 0.3252, 0.8732], ["Ca", 0.3229, 0.3176, 0.9346], ["Ca", 0.2289, 0.9863, 0.825], ["Ca", 0.8907, 0.3062, 0.6968], ["O", 0.3038, 0.2115, 0.8433], ["O", 0.3277, 0.1904, 0.6077], ["O", 0.8542, 0.3073, 0.7822], ["O", 0.0048, 0.8434, 0.7254], ["O", 0.8609, 0.6422, 0.7774], ["Ca", 0.4337, 0.0995, 0.7577], ["O", 0.0786, 0.7525, 0.6675], ["O", 0.8602, 0.965, 0.7782], ["O", 0.2484, 0.4719, 0.8392], ["O", 0.1729, 0.3359, 0.9651], ["O", 0.5135, 0.0017, 0.6096], ["O", 0.3475, 0.8773, 0.834], ["Y", 0.2776, 0.5426, 0.8844], ["O", 0.7639, 0.4233, 0.6715], ["Y", 0.5429, 0.2871, 0.6954], ["O", 0.3907, 0.7619, 0.9031], ["O", 0.0011, 0.0076, 0.6075], ["O", 0.1001, 0.4042, 0.6617], ["O", 0.0997, 0.8317, 0.9106], ["O", 0.675, 0.3487, 0.965], ["O", 0.5496, 0.9895, 0.782], ["O", 0.8062, 0.1025, 0.6644], ["Ca", 0.9897, 0.6788, 0.878], ["O", 0.1635, 0.3213, 0.9033], ["O", 0.4235, 0.0861, 0.675], ["Ca", 0.7564, 0.0807, 0.7537], ["O", 0.6687, 0.2292, 0.7271], ["O", 0.8382, 0.1593, 0.6076], ["O", 0.8319, 0.6573, 0.9653], ["O", 0.6849, 0.8406, 0.7241], ["O", 0.5835, 0.5045, 0.8409], ["O", 0.8851, 0.8045, 0.846], ["Ca", 0.6326, 0.1579, 0.9391], ["O", 0.9528, 0.5123, 0.8382], ["Y", 0.9541, 0.8514, 0.9401], ["Y", 0.7638, 0.4165, 0.7564], ["O", 0.1472, 0.8395, 0.9662], ["O", 0.5243, 0.6253, 0.7848], ["Y", 0.5407, 0.6475, 0.6965], ["O", 0.5117, 0.5119, 0.607], ["Y", 0.8415, 0.3352, 0.8728], ["O", 0.4759, 0.985, 0.9649], ["Y", 0.0472, 0.4164, 0.8126], ["O", 0.5981, 0.8309, 0.8435], ["O", 0.8339, 0.6685, 0.6085], ["Ca", 0.3532, 0.0409, 0.6312], ["O", 0.4748, 0.4361, 0.6702], ["O", 0.6609, 0.3467, 0.6088], ["Y", 0.8868, 0.64, 0.6986], ["O", 0.2184, 0.3346, 0.7796], ["Y", 0.6657, 0.691, 0.8713], ["Ca", 0.4345, 0.4179, 0.7521], ["O", 0.7567, 0.7349, 0.913], ["Y", 0.0035, 0.3326, 0.936], ["Ca", 0.2198, 0.305, 0.695], ["Y", 0.0152, 0.1807, 0.6362], ["Ca", 0.805, 0.5907, 0.8227], ["Ca", 0.3493, 0.5002, 0.6357], ["O", 0.3339, 0.1991, 0.7241], ["O", 0.1582, 0.8285, 0.6108], ["Ca", 0.1503, 0.4633, 0.7476], ["O", 0.6772, 0.8337, 0.6081], ["O", 0.0742, 0.5318, 0.9014], ["Ca", 0.5301, 0.7159, 0.9369], ["O", 0.0228, 0.516, 0.9632], ["O", 0.4627, 0.7257, 0.6627], ["Y", 0.6766, 0.501, 0.9325], ["O", 0.4995, 0.2761, 0.917], ["O", 0.3197, 0.6646, 0.6092], ["O", 0.3419, 0.5056, 0.7205], ["O", 0.9986, 0.2025, 0.7231], ["Y", 0.1505, 0.6306, 0.6395], ["O", 0.9752, 0.5367, 0.7295], ["O", 0.3368, 0.6713, 0.9643], ["Y", 0.2027, 0.7262, 0.9351], ["Ca", 0.8214, 0.9657, 0.8247], ["Y", 0.7312, 0.7451, 0.7604], ["Ca", 0.0947, 0.102, 0.7596], ["Y", 0.6117, 0.9208, 0.6399], ["O", 0.1933, 0.6354, 0.7821], ["Ca", 0.8799, 0.977, 0.697], ["O", 0.7826, 0.7259, 0.6681], ["O", 0.6135, 0.1959, 0.8567], ["O", 0.1672, 0.3405, 0.6074], ["Y", 0.0779, 0.7441, 0.7618], ["Y", 0.6603, 0.5158, 0.6378], ["O", 0.9285, 0.2131, 0.84], ["Ca", 0.6464, 0.1887, 0.8108], ["O", 0.4726, 0.5222, 0.8968], ["O", 0.2062, 0.9684, 0.7776], ["O", 0.8143, 0.2111, 0.908], ["O", 0.5049, 0.5022, 0.9628], ["Ca", 0.4996, 0.9405, 0.8699], ["O", 0.0779, 0.0543, 0.6667], ["O", 0.5536, 0.3102, 0.782], ["Ca", 0.1072, 0.2048, 0.8644], ["O", 0.0263, 0.0342, 0.9662], ["O", 0.6669, 0.5367, 0.7266], ["Y", 0.9759, 0.842, 0.6374]]}, "structure_after_r2scan": {"lattice_angstrom": [[9.228, 5.328, 0.0], [-9.228, 5.328, 0.0], [0.0, 0.0, 47.758]], "sites_fractional": [["Si", 0.996, 0.4965, 0.5742], ["Si", 0.1648, 0.8306, 0.5753], ["Si", 0.0, 0.9999, 0.573], ["Si", 0.1659, 0.3333, 0.5734], ["Si", 0.3322, 0.6657, 0.5748], ["Si", 0.3314, 0.1735, 0.5746], ["Si", 0.5017, 0.501, 0.573], ["Si", 0.6691, 0.8313, 0.5742], ["Si", 0.5035, 0.9992, 0.5749], ["Si", 0.6627, 0.3331, 0.574], ["Si", 0.8317, 0.6642, 0.5736], ["Si", 0.8344, 0.1633, 0.5731], ["C", 0.1648, 0.665, 0.5618], ["C", 0.3335, 0.0005, 0.5631], ["C", 0.1646, 0.1667, 0.5601], ["C", 0.3336, 0.5008, 0.561], ["C", 0.5002, 0.8318, 0.5617], ["C", 0.4993, 0.3339, 0.5602], ["C", 0.668, 0.6665, 0.5603], ["C", 0.833, 0.9976, 0.5601], ["C", 0.667, 0.1668, 0.5615], ["C", 0.8316, 0.4982, 0.5609], ["C", 0.0001, 0.8318, 0.5613], ["C", 0.9989, 0.3329, 0.5606], ["Si", 0.1662, 0.6664, 0.5216], ["Si", 0.3332, 0.9999, 0.5221], ["Si", 0.1663, 0.1668, 0.521], ["Si", 0.3334, 0.5003, 0.5213], ["Si", 0.5, 0.8329, 0.5216], ["Si", 0.4999, 0.3333, 0.521], ["Si", 0.667, 0.6667, 0.521], ["Si", 0.8332, 0.9994, 0.5209], ["Si", 0.6665, 0.1667, 0.5214], ["Si", 0.8328, 0.4995, 0.5212], ["Si", 0.0001, 0.8329, 0.5213], ["Si", 0.9997, 0.3333, 0.5211], ["C", 0.1667, 0.5, 0.508], ["C", 0.3333, 0.8333, 0.508], ["C", 0.1667, 1.0, 0.508], ["C", 0.3333, 0.3333, 0.508], ["C", 0.5, 0.6667, 0.508], ["C", 0.5, 0.1667, 0.508], ["C", 0.6667, 0.5, 0.508], ["C", 0.8333, 0.8333, 0.508], ["C", 0.6667, 1.0, 0.508], ["C", 0.8333, 0.3333, 0.508], ["C", 0.0, 0.6667, 0.508], ["C", 0.0, 0.1667, 0.508], ["Si", 0.1667, 0.5, 0.4684], ["Si", 0.3333, 0.8333, 0.4684], ["Si", 0.1667, 1.0, 0.4684], ["Si", 0.3333, 0.3333, 0.4684], ["Si", 0.5, 0.6667, 0.4684], ["Si", 0.5, 0.1667, 0.4684], ["Si", 0.6667, 0.5, 0.4684], ["Si", 0.8333, 0.8333, 0.4684], ["Si", 0.6667, 1.0, 0.4684], ["Si", 0.8333, 0.3333, 0.4684], ["Si", 0.0, 0.6667, 0.4684], ["Si", 0.0, 0.1667, 0.4684], ["C", 0.1667, 0.6667, 0.4552], ["C", 0.3333, 0.0, 0.4552], ["C", 0.1667, 0.1667, 0.4552], ["C", 0.3333, 0.5, 0.4552], ["C", 0.5, 0.8333, 0.4552], ["C", 0.5, 0.3333, 0.4552], ["C", 0.6667, 0.6667, 0.4552], ["C", 0.8333, 0.0, 0.4552], ["C", 0.6667, 0.1667, 0.4552], ["C", 0.8333, 0.5, 0.4552], ["C", 0.0, 0.8333, 0.4552], ["C", 0.0, 0.3333, 0.4552], ["Si", 0.1667, 0.6667, 0.4156], ["Si", 0.3333, 0.0, 0.4156], ["Si", 0.1667, 0.1667, 0.4156], ["Si", 0.3333, 0.5, 0.4156], ["Si", 0.5, 0.8333, 0.4156], ["Si", 0.5, 0.3333, 0.4156], ["Si", 0.6667, 0.6667, 0.4156], ["Si", 0.8333, 0.0, 0.4156], ["Si", 0.6667, 0.1667, 0.4156], ["Si", 0.8333, 0.5, 0.4156], ["Si", 0.0, 0.8333, 0.4156], ["Si", 0.0, 0.3333, 0.4156], ["C", 1.0, 0.5, 0.4026], ["C", 0.1667, 0.8333, 0.4026], ["C", 0.0, 0.0, 0.4026], ["C", 0.1667, 0.3333, 0.4026], ["C", 0.3333, 0.6667, 0.4026], ["C", 0.3333, 0.1667, 0.4026], ["C", 0.5, 0.5, 0.4026], ["C", 0.6667, 0.8333, 0.4026], ["C", 0.5, 1.0, 0.4026], ["C", 0.6667, 0.3333, 0.4026], ["C", 0.8333, 0.6667, 0.4026], ["C", 0.8333, 0.1667, 0.4026], ["Si", 1.0, 0.5, 0.3629], ["Si", 0.1667, 0.8333, 0.3629], ["Si", 0.0, 0.0, 0.3629], ["Si", 0.1667, 0.3333, 0.3629], ["Si", 0.3333, 0.6667, 0.3629], ["Si", 0.3333, 0.1667, 0.3629], ["Si", 0.5, 0.5, 0.3629], ["Si", 0.6667, 0.8333, 0.3629], ["Si", 0.5, 1.0, 0.3629], ["Si", 0.6667, 0.3333, 0.3629], ["Si", 0.8333, 0.6667, 0.3629], ["Si", 0.8333, 0.1667, 0.3629], ["C", 0.1667, 0.6667, 0.3497], ["C", 0.3333, 0.0, 0.3497], ["C", 0.1667, 0.1667, 0.3497], ["C", 0.3333, 0.5, 0.3497], ["C", 0.5, 0.8333, 0.3497], ["C", 0.5, 0.3333, 0.3497], ["C", 0.6667, 0.6667, 0.3497], ["C", 0.8333, 0.0, 0.3497], ["C", 0.6667, 0.1667, 0.3497], ["C", 0.8333, 0.5, 0.3497], ["C", 0.0, 0.8333, 0.3497], ["C", 0.0, 0.3333, 0.3497], ["H", 0.1667, 0.6667, 0.3273], ["H", 0.3333, 0.0, 0.3273], ["H", 0.1667, 0.1667, 0.3273], ["H", 0.3333, 0.5, 0.3273], ["H", 0.5, 0.8333, 0.3273], ["H", 0.5, 0.3333, 0.3273], ["H", 0.6667, 0.6667, 0.3273], ["H", 0.8333, 0.0, 0.3273], ["H", 0.6667, 0.1667, 0.3273], ["H", 0.8333, 0.5, 0.3273], ["H", 0.0, 0.8333, 0.3273], ["H", 0.0, 0.3333, 0.3273], ["Si", 0.0035, 0.5018, 0.9979], ["Si", 0.1597, 0.8325, 0.9996], ["Si", 0.0023, 0.0059, 0.9993], ["Si", 0.1674, 0.337, 0.9994], ["Si", 0.3345, 0.6686, 0.9987], ["Si", 0.3338, 0.1658, 0.008], ["Si", 0.4991, 0.5017, 0.9983], ["Si", 0.6737, 0.8368, 0.9988], ["Si", 0.4962, 0.9942, 0.9988], ["Si", 0.6702, 0.3332, 0.9994], ["Si", 0.8304, 0.662, 0.9998], ["Si", 0.8316, 0.1673, 0.9996], ["C", 0.1675, 0.6688, 0.0123], ["C", 0.3303, 0.9971, 0.0132], ["C", 0.1686, 0.1703, 0.0135], ["C", 0.3343, 0.5014, 0.0123], ["C", 0.5024, 0.8326, 0.0125], ["C", 0.5019, 0.3353, 0.0123], ["C", 0.6655, 0.6646, 0.0126], ["C", 0.8364, 0.0039, 0.0131], ["C", 0.6631, 0.1645, 0.0127], ["C", 0.8358, 0.4991, 0.0127], ["C", 0.9955, 0.8339, 0.0128], ["C", 0.0006, 0.3348, 0.0126], ["Si", 0.1663, 0.6664, 0.052], ["Si", 0.3327, 0.9985, 0.0534], ["Si", 0.166, 0.1672, 0.0535], ["Si", 0.3338, 0.5011, 0.0521], ["Si", 0.501, 0.8331, 0.052], ["Si", 0.501, 0.3345, 0.0532], ["Si", 0.6659, 0.6664, 0.0521], ["Si", 0.8334, 0.0002, 0.0523], ["Si", 0.6664, 0.1659, 0.0522], ["Si", 0.8346, 0.4996, 0.0522], ["Si", 0.9981, 0.8327, 0.0523], ["Si", 0.0001, 0.3343, 0.0521], ["C", 0.1667, 0.5, 0.0658], ["C", 0.3333, 0.8333, 0.0658], ["C", 0.1667, 1.0, 0.0658], ["C", 0.3333, 0.3333, 0.0658], ["C", 0.5, 0.6667, 0.0658], ["C", 0.5, 0.1667, 0.0658], ["C", 0.6667, 0.5, 0.0658], ["C", 0.8333, 0.8333, 0.0658], ["C", 0.6667, 1.0, 0.0658], ["C", 0.8333, 0.3333, 0.0658], ["C", 0.0, 0.6667, 0.0658], ["C", 0.0, 0.1667, 0.0658], ["Si", 0.1667, 0.5, 0.1054], ["Si", 0.3333, 0.8333, 0.1054], ["Si", 0.1667, 1.0, 0.1054], ["Si", 0.3333, 0.3333, 0.1054], ["Si", 0.5, 0.6667, 0.1054], ["Si", 0.5, 0.1667, 0.1054], ["Si", 0.6667, 0.5, 0.1054], ["Si", 0.8333, 0.8333, 0.1054], ["Si", 0.6667, 1.0, 0.1054], ["Si", 0.8333, 0.3333, 0.1054], ["Si", 0.0, 0.6667, 0.1054], ["Si", 0.0, 0.1667, 0.1054], ["C", 0.1667, 0.6667, 0.1186], ["C", 0.3333, 0.0, 0.1186], ["C", 0.1667, 0.1667, 0.1186], ["C", 0.3333, 0.5, 0.1186], ["C", 0.5, 0.8333, 0.1186], ["C", 0.5, 0.3333, 0.1186], ["C", 0.6667, 0.6667, 0.1186], ["C", 0.8333, 0.0, 0.1186], ["C", 0.6667, 0.1667, 0.1186], ["C", 0.8333, 0.5, 0.1186], ["C", 0.0, 0.8333, 0.1186], ["C", 0.0, 0.3333, 0.1186], ["Si", 0.1667, 0.6667, 0.1582], ["Si", 0.3333, 0.0, 0.1582], ["Si", 0.1667, 0.1667, 0.1582], ["Si", 0.3333, 0.5, 0.1582], ["Si", 0.5, 0.8333, 0.1582], ["Si", 0.5, 0.3333, 0.1582], ["Si", 0.6667, 0.6667, 0.1582], ["Si", 0.8333, 0.0, 0.1582], ["Si", 0.6667, 0.1667, 0.1582], ["Si", 0.8333, 0.5, 0.1582], ["Si", 0.0, 0.8333, 0.1582], ["Si", 0.0, 0.3333, 0.1582], ["C", 1.0, 0.5, 0.1712], ["C", 0.1667, 0.8333, 0.1712], ["C", 0.0, 0.0, 0.1712], ["C", 0.1667, 0.3333, 0.1712], ["C", 0.3333, 0.6667, 0.1712], ["C", 0.3333, 0.1667, 0.1712], ["C", 0.5, 0.5, 0.1712], ["C", 0.6667, 0.8333, 0.1712], ["C", 0.5, 1.0, 0.1712], ["C", 0.6667, 0.3333, 0.1712], ["C", 0.8333, 0.6667, 0.1712], ["C", 0.8333, 0.1667, 0.1712], ["Si", 1.0, 0.5, 0.2109], ["Si", 0.1667, 0.8333, 0.2109], ["Si", 0.0, 0.0, 0.2109], ["Si", 0.1667, 0.3333, 0.2109], ["Si", 0.3333, 0.6667, 0.2109], ["Si", 0.3333, 0.1667, 0.2109], ["Si", 0.5, 0.5, 0.2109], ["Si", 0.6667, 0.8333, 0.2109], ["Si", 0.5, 1.0, 0.2109], ["Si", 0.6667, 0.3333, 0.2109], ["Si", 0.8333, 0.6667, 0.2109], ["Si", 0.8333, 0.1667, 0.2109], ["C", 0.1667, 0.6667, 0.2241], ["C", 0.3333, 0.0, 0.2241], ["C", 0.1667, 0.1667, 0.2241], ["C", 0.3333, 0.5, 0.2241], ["C", 0.5, 0.8333, 0.2241], ["C", 0.5, 0.3333, 0.2241], ["C", 0.6667, 0.6667, 0.2241], ["C", 0.8333, 0.0, 0.2241], ["C", 0.6667, 0.1667, 0.2241], ["C", 0.8333, 0.5, 0.2241], ["C", 0.0, 0.8333, 0.2241], ["C", 0.0, 0.3333, 0.2241], ["H", 0.1667, 0.6667, 0.2465], ["H", 0.3333, 0.0, 0.2465], ["H", 0.1667, 0.1667, 0.2465], ["H", 0.3333, 0.5, 0.2465], ["H", 0.5, 0.8333, 0.2465], ["H", 0.5, 0.3333, 0.2465], ["H", 0.6667, 0.6667, 0.2465], ["H", 0.8333, 0.0, 0.2465], ["H", 0.6667, 0.1667, 0.2465], ["H", 0.8333, 0.5, 0.2465], ["H", 0.0, 0.8333, 0.2465], ["H", 0.0, 0.3333, 0.2465], ["O", 0.9868, 0.4905, 0.6092], ["O", 0.694, 0.8392, 0.9655], ["Ca", 0.2025, 0.9582, 0.6945], ["Y", 0.4253, 0.7587, 0.8049], ["Ca", 0.8035, 0.2991, 0.6335], ["O", 0.7369, 0.4605, 0.8875], ["Y", 0.3722, 0.3867, 0.8163], ["O", 0.826, 0.1759, 0.9659], ["Y", 0.5012, 0.2993, 0.8747], ["Ca", 0.3078, 0.2942, 0.9364], ["Ca", 0.2328, 0.9688, 0.8238], ["Ca", 0.8915, 0.2865, 0.6957], ["O", 0.289, 0.1863, 0.8436], ["O", 0.3281, 0.1909, 0.608], ["O", 0.8654, 0.2881, 0.7801], ["O", 0.0058, 0.8218, 0.7258], ["O", 0.8627, 0.6194, 0.7772], ["Ca", 0.4424, 0.0791, 0.7581], ["O", 0.0737, 0.737, 0.6674], ["O", 0.8619, 0.9398, 0.7781], ["O", 0.2283, 0.4381, 0.8405], ["O", 0.1674, 0.3322, 0.9654], ["O", 0.514, 0.9987, 0.6098], ["O", 0.3326, 0.8427, 0.8341], ["Y", 0.2635, 0.5194, 0.8856], ["O", 0.7614, 0.4064, 0.6718], ["Y", 0.5413, 0.2666, 0.695], ["O", 0.375, 0.74, 0.9033], ["O", 0.0011, 0.9989, 0.6076], ["O", 0.0933, 0.3853, 0.6623], ["O", 0.0788, 0.8042, 0.9105], ["O", 0.6689, 0.3397, 0.9654], ["O", 0.5571, 0.9696, 0.7837], ["O", 0.8033, 0.0836, 0.6644], ["Ca", 0.9674, 0.6541, 0.8779], ["O", 0.1505, 0.2959, 0.9039], ["O", 0.4221, 0.0672, 0.6741], ["Ca", 0.762, 0.0586, 0.7536], ["O", 0.6639, 0.2056, 0.7271], ["O", 0.8402, 0.1552, 0.6074], ["O", 0.8249, 0.6485, 0.9653], ["O", 0.684, 0.82, 0.7243], ["O", 0.5643, 0.4764, 0.8423], ["O", 0.8618, 0.7705, 0.8458], ["Ca", 0.6259, 0.1472, 0.9398], ["O", 0.9216, 0.479, 0.8371], ["Y", 0.9435, 0.8404, 0.9403], ["Y", 0.7655, 0.3941, 0.7557], ["O", 0.1436, 0.8331, 0.9658], ["O", 0.5297, 0.6012, 0.7853], ["Y", 0.5362, 0.6271, 0.6968], ["O", 0.5118, 0.5087, 0.6072], ["Y", 0.8261, 0.3113, 0.8739], ["O", 0.4726, 0.9797, 0.9656], ["Y", 0.0363, 0.4014, 0.8133], ["O", 0.5838, 0.8049, 0.8432], ["O", 0.8302, 0.6599, 0.6085], ["Ca", 0.3509, 0.0366, 0.6301], ["O", 0.4706, 0.4175, 0.6706], ["O", 0.6593, 0.3398, 0.6087], ["Y", 0.8853, 0.6205, 0.6979], ["O", 0.222, 0.3031, 0.7789], ["Y", 0.6486, 0.6659, 0.8719], ["Ca", 0.4352, 0.3951, 0.7526], ["O", 0.7456, 0.7195, 0.9127], ["Y", 0.9933, 0.3152, 0.9367], ["Ca", 0.2198, 0.2847, 0.6945], ["Y", 0.0126, 0.1692, 0.6355], ["Ca", 0.7772, 0.5605, 0.821], ["Ca", 0.3457, 0.4878, 0.6354], ["O", 0.3358, 0.177, 0.724], ["O", 0.1567, 0.8217, 0.6109], ["Ca", 0.1414, 0.4269, 0.7484], ["O", 0.6773, 0.8298, 0.6084], ["O", 0.0553, 0.5036, 0.9005], ["Ca", 0.5216, 0.7059, 0.9378], ["O", 0.0169, 0.506, 0.9632], ["O", 0.4619, 0.7083, 0.6635], ["Y", 0.6632, 0.4869, 0.9338], ["O", 0.4844, 0.2553, 0.9183], ["O", 0.3235, 0.6624, 0.6096], ["O", 0.3394, 0.4817, 0.7214], ["O", 0.996, 0.1791, 0.7233], ["Y", 0.1487, 0.6221, 0.6384], ["O", 0.9745, 0.516, 0.729], ["O", 0.3319, 0.6661, 0.9645], ["Y", 0.1864, 0.7067, 0.9361], ["Ca", 0.81, 0.9356, 0.8242], ["Y", 0.7333, 0.7222, 0.7597], ["Ca", 0.0963, 0.0719, 0.7583], ["Y", 0.6026, 0.9069, 0.6398], ["O", 0.1874, 0.6044, 0.7827], ["Ca", 0.8737, 0.9566, 0.6956], ["O", 0.7809, 0.7113, 0.6688], ["O", 0.597, 0.1692, 0.8572], ["O", 0.163, 0.3358, 0.6075], ["Y", 0.0775, 0.7181, 0.7612], ["Y", 0.6567, 0.5045, 0.6371], ["O", 0.9064, 0.1881, 0.8391], ["Ca", 0.6645, 0.1727, 0.8121], ["O", 0.4591, 0.5012, 0.8978], ["O", 0.2114, 0.9433, 0.7768], ["O", 0.8039, 0.1863, 0.9083], ["O", 0.4972, 0.4927, 0.9633], ["Ca", 0.4852, 0.9151, 0.87], ["O", 0.0783, 0.0405, 0.6671], ["O", 0.5641, 0.2878, 0.7828], ["Ca", 0.0937, 0.1883, 0.8638], ["O", 0.0255, 0.0282, 0.9657], ["O", 0.6662, 0.5145, 0.7269], ["Y", 0.974, 0.8304, 0.6367]]}, "definitions": "The barrier for holes is the channel's valence edge less the insulator's, and that for electrons is the insulator's conduction edge less the channel's. By our own rule, the glass's valence edge passes over one filled level for every 20 anions, which in oxides usually puts it 0.2 to 0.7 eV under the highest, and with nitrogen can put it further. Its conduction edge passes over up to as many empty levels that are spread over fewer than ten atoms.", "run_times": ["r²SCAN and HSE06 on the channel's crystal (8 atoms): 8 s on 16 vCPUs (Intel Xeon).", "melt, quench and vibrations of the glass with PET-MAD, 6 runs (108 atoms): 1,524 to 2,472 s each on 4 vCPUs (AMD EPYC).", "r²SCAN relaxation of the glass in the DFT code, 6 runs (108 atoms): 68 to 1,044 s each on 16 vCPUs (AMD EPYC, Intel Xeon).", "levels of the glass in the DFT code, once with HSE06 and twice with dielectric-dependent PBE0, 6 runs (108 atoms): 237 to 652 s each on 16 vCPUs (AMD EPYC, Intel Xeon).", "melt and quench of the insulator on the channel with PET-MAD, 10 runs (279 atoms): 643 to 1,444 s each on 16 vCPUs (AMD EPYC, Intel Xeon).", "r²SCAN relaxation of the stack in the DFT code, 10 runs (375 atoms): 232 to 498 s each on 16 vCPUs (AMD EPYC, Intel Xeon)."]}